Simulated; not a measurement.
{"formula": "Ti3Nb2Ga2", "space_group": "R-3m", "property": "optical response and colour of a metal", "method": {"name": "r²SCAN", "program": "dft", "known_error": "In our tests on 21 metals, its reflectance near 633 nm missed the measured one by 4 percentage points in the median, but by 19 to 28 in copper, TiN and AuAl₂, and in an earlier test by 38 in VN."}, "notes": ["The spectrum is that of independent particles, without local fields or spin–orbit coupling. The free electrons' damping isn't calculated, but taken as 0.1 eV. The transitions between bands are smeared by 0.1 eV, and their lifetimes, which would smooth peaks and dips, are left out.", "A reflectance is a flat surface's at normal incidence, and the colour is that of its mirror reflection in daylight. They and ε are means over polarisations. The film is free-standing and has that mean ε, and the sunlight is AM1.5G. The sphere is far smaller than the wavelength, and a value for a range is a mean over photon energy.", "The lowest plasmon is taken as the first energy at which ε₁ rises through zero with an ε₂ under 2, or under 5 if that zero is sharp. The strongest peak of energy loss can lie far higher. Over 8 eV ε₁ often grazes zero, so the plasmon can be many eV wide, and another zero could have counted. Its energy hasn't been tested against measurement."], "values": {"unscreened_plasma_energy_of_free_electrons_eV": 2.86, "least_unscreened_plasma_energy_over_polarisations_eV": 2.65, "polarisation_of_plasmon_and_onset": "along c", "lowest_plasmon_eV": 17.85, "interband_onset_eV": null, "reflectance_percent": {"450 nm": 52, "550 nm": 58, "633 nm": 57, "650 nm": 58}, "permittivity_at_633_nm": {"ε1": 2.2, "ε2": 27}, "interband_ε2": {"0.5 eV": 62, "0.75 eV": 43, "1 eV": 31, "1.25 eV": 35, "1.5 eV": 30, "2 eV": 26, "3 eV": 20, "5 eV": 11}, "colour_CIELAB": {"L*": 80, "a*": 0, "b*": 3, "C*": 3}, "sunlight_absorbed_by_an_opaque_piece_percent": 42, "daylight_through_a_10_nm_film_percent": 18, "width_of_hyperbolic_range_eV": 0.0, "absorption_of_a_small_sphere_in_water_um2_per_um3": {"400 to 700 nm": 12, "700 to 1350 nm": 4.1}, "mean_interband_ε2_from_800_to_2500_nm": 39}, "structure": {"cell": {"a": 4.489, "c": 19.984}, "sites": [["Ti", "3a", 0, 0, 0], ["Ti", "6c", 0, 0, 0.4213], ["Nb", "6c", 0, 0, 0.1388], ["Ga", "6c", 0, 0, 0.2759]], "relaxed_in": "r²SCAN", "starting_structure": "a calculated one from the Alexandria database"}, "ground_state": {"method": "r²SCAN", "program": "dft", "energy_above_hull_meV_per_atom": 79, "magnetic_order": "none"}, "notes_on_the_results": {"notes": ["The free electrons' plasma energy is 2.86 eV (2.7 across c and 3.2 along c). The plasmon is given for light polarised along c, where the crystal conducts best. That polarisation's ε₁ first rises through zero at 0.48 eV, but with an ε₂ of 66 that is too damped to count as a plasmon. The lowest zero that is sharp, or has little loss, is the plasmon at 17.85 eV.", "For light polarised along c, the ε₂ of the transitions between bands is already over 1 at 0.3 eV, the lowest energy that is looked at, so no onset is given. A clear window, in which it stays under 1 just above the plasmon, is looked for only where the plasmon lies under 5 eV.", "At 633 nm, by axis, ε is 5.2 + 26i across c and −3.6 + 28i along c. Depending on the polarisation, it reflects 55% across c and 61% along c, a contrast of 6 points.", "The absorption of a small sphere of it in water has no strong, clear peak between 0.5 and 5 eV, but rises to 50 μm² per μm³ by 5 eV. The sphere's plasmon needs ε₁ near −3.5 and a small ε₂.", "From 1.78 eV to 2.49 eV, ε₁ is negative for one polarisation and positive for another, and that is the widest of several such stretches. But to count as hyperbolic it has to be larger in size than ε₂ in both, and no such range is 0.05 eV wide. Within that stretch it comes nearest at 2.15 eV, where ε is 6.3 + 27i across c and −5.0 + 22i along c."]}, "run_times": {"this_property": ["r²SCAN single point with independent-particle optics (7 atoms, 500 k-points, 106 bands, k·p interpolation between the k-points): 43 s on 4 vCPUs (AMD EPYC)."]}}